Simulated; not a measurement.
{"formula": "Y2NpPuO8", "space_group": "P-1", "property": "Mössbauer parameters", "of": {"nucleus": "237Np"}, "method": {"name": "r²SCAN", "program": "dft", "known_error": "In our tests its isomer shifts missed 6 measured ones by 6 mm/s on average, of a range of 92."}, "notes": ["The parameters are for atoms at rest. They are calculated with harder PAW data than usual. Velocities are for the γ ray of 59.54 keV. They are calculated without the U, on the structure and in the magnetic order that r²SCAN+U gave. The coupling is eQVzz, for the ground level's tabulated quadrupole moment Q of +3886 mb (Stone, IAEA, INDC(NDS)-0833, 2021).", "The isomer shift is against NpAl₂, from the density at the nucleus by a straight line that is fitted to the measured shifts of 6 sites. So few sites, of which only one is in a metal, make the known error itself unsure. The one of Np(VI) was missed by 16 mm/s when it was left out of the fit. We haven't compared this nucleus's calculated couplings with measured ones.", "Spin–orbit coupling is left out, which can move the gradients at and beside Np and Pu. In our tests it moved some heavy elements' by next to nothing, and Bi's in Bi₂Se₃ by over half.", "The gradients are those of the magnetic state, whose order, uneven filling of the orbitals or slight distortion can give a site a gradient or an asymmetry that the structure's symmetry forbids.", "The remaining notes are on the crystal's structure and ground state.", "The ground state's moments on neptunium and plutonium are the spins alone, without the orbital moments that spin–orbit coupling brings. The real moments on neptunium and plutonium, and their order, may be quite different, or they may vanish.", "r²SCAN+U can choose the wrong magnetic order, or give one to a crystal that really has none."], "caution": "The crystal's structure or ground state is in some doubt; see the notes after the results.", "structure": {"cell": {"a": 3.786, "b": 5.335, "c": 7.566, "alpha": 86.71, "beta": 89.87, "gamma": 87.23}, "sites": [["Y", "2i", 0.4997, 0.5005, 0.2527], ["Np", "1a", 0, 0, 0], ["Pu", "1b", 0, 0, 0.5], ["O", "2i", 0.0214, 0.2356, 0.7624], ["O", "2i", 0.0208, 0.242, 0.2651], ["O", "2i", 0.4703, 0.7619, 0.9871], ["O", "2i", 0.4824, 0.7608, 0.4876]], "relaxed_in": "r²SCAN+U (U = 1 eV on Np and 1 eV on Pu)", "starting_structure": "a calculated one from the Alexandria database"}, "values": {"sites": {"Np": {"isomer_shift_mm_per_s": -31, "quadrupole_coupling_mm_per_s": null}}}, "ground_state": {"method": "r²SCAN+U", "program": "dft", "energy_above_hull_meV_per_atom": 16, "magnetic_order": "ferromagnetic"}, "notes_on_the_results": {"notes": ["At Np the calculation gives a quadrupole coupling eQVzz of +60.06 mm/s, from Vzz = +30.7 at 84° to its shortest bond (to O) and η = 0.50, with Vzz in 10²¹ V/m².", "No quadrupole coupling is given as a value, since the f shell may be partly filled, and this calculation can't be relied on for which of its orbitals are filled.", "No hyperfine field is given, since at Np it usually comes mostly from the 5f electrons' orbital moment, which needs spin–orbit coupling.", "The remaining notes are on the crystal's structure and ground state.", "The crystal's relaxation began in space group Pmmm with 12 atoms in the primitive cell, and didn't keep that symmetry.", "The electrons with a U may settle in several states, and this is the lowest that a search found in this cell. An order of f orbitals can distort a crystal far more here than it really does."]}, "run_times": {"this_property": ["r²SCAN single point (12 atoms, 72 k-points, spin-polarised): 48 s on 4 vCPUs (Intel Xeon).", "r²SCAN single point (12 atoms, 240 k-points, spin-polarised): 54 s on 16 vCPUs (Intel Xeon).", "r²SCAN single point with electric field gradients (12 atoms, 240 k-points, spin-polarised, 800 eV cutoff): 2.1 min on 16 vCPUs (Intel Xeon).", "Together these used 52 vCPU-minutes."]}}